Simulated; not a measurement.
{"formula": "Zr2V3Mo", "space_group": "R-3m", "property": "relaxed structure and formation energy", "method": {"name": "r²SCAN", "program": "dft", "known_error": "On magnetic metals in our tests, it missed measured formation enthalpies by 0.08 eV per atom and volumes by 2% on average. Its competing phases and elements may have used one too. Put on one zero, their energies agreed within 0.13 meV per atom in nine of ten, but about one magnetic run in fifty ended in another state."}, "notes": ["A learned potential took the relaxation's first steps, and DFT finished it. No distortion of lower symmetry was looked for, except any that an order of spins or orbitals brings, so the crystal may be unstable against one.", "The hull is built from a list of measured and predicted phases of these elements, in the same method. Most of those were relaxed by a learned potential and then loosely by DFT, which in a few left the potential's cell as it was.", "In our tests the cohesive energies of 22 transition metals missed by 0.4 eV per atom on average, and a compound carries its elements' errors in proportion.", "The states at the Fermi level are averaged over about 0.1 eV.", "The formation energy is relative to ω-Zr (lower in r²SCAN than its usual form), bcc V and bcc Mo.", "Our list of phases has no other structure of this formula, so none was compared."], "caution": "Some of these results are doubtful; see the notes after them.", "values": {"formation_energy_eV_per_atom": -0.044, "energy_above_hull_meV_per_atom": 15, "cohesive_energy_eV_per_atom": 5.22, "band_gap_eV": 0.0, "states_at_fermi_level_per_eV_per_atom": 1.23, "unenhanced_sommerfeld_coefficient_mJ_per_K2_per_mol_of_atoms": 2.89, "density_g_per_cm3": 7.02, "volume_Å3_per_atom": 17.0, "magnetic_order": "ferrimagnetic", "kind_of_order_is_decided_in_this_method": true, "net_moment_μB_per_formula_unit": 0.33, "dimensions_of_bonding": 3, "is_polar": false, "nearest_neighbours_Å": {"V–Mo": 2.57, "Zr–V": 2.98}, "neighbours": {"Zr": "9 V (3 at 2.98 and 6 at 3.10 Å), 4 Zr (1 at 3.08 and 3 at 3.26 Å) and 3 Mo at 3.14 Å", "V": "2 Mo at 2.57 Å, 4 V at 2.68 Å and 6 Zr (2 at 2.98 and 4 at 3.10 Å) [icosahedron]", "Mo": "6 V at 2.57 Å and 6 Zr at 3.14 Å [icosahedron]"}, "lowest_mixture_of_other_formulas": [{"formula": "ZrVMo", "space_group": "Imma", "share_of_atoms": 0.423, "formation_energy_eV_per_atom": -0.104, "structure_is_from": "the Materials Project"}, {"formula": "V14Mo", "space_group": "P-1", "share_of_atoms": 0.385, "formation_energy_eV_per_atom": -0.04, "structure_is_from": "our own calculations"}, {"formula": "Zr", "share_of_atoms": 0.192}], "energy_above_that_mixture_meV_per_atom": 15}, "structure": {"cell": {"a": 5.368, "c": 12.264}, "sites": [["Zr", "6c", 0, 0, 0.3743], ["V", "9d", 0.5, 0, 0.5], ["Mo", "3a", 0, 0, 0]], "relaxed_in": "r²SCAN", "before_relaxation": {"source": "a calculated one from the Alexandria database", "space_group": "R-3m", "cell": {"a": 5.343, "c": 12.435}, "sites": [["Zr", "6c", 0, 0, 0.3746], ["V", "9d", 0.5, 0, 0.5], ["Mo", "3a", 0, 0, 0]]}}, "notes_on_the_results": {"notes": ["The relaxed crystal is itself among the listed phases, one from Alexandria.", "DFT often gives a metal weak moments that the real one lacks, so this one's may not be real."]}, "run_times": {"relaxation_and_ground_state": ["The learned potential PET-OMat, first guess at the structure, which DFT may not use (6 atoms): 10 s on 4 vCPUs (AMD EPYC).", "r²SCAN single point, 5 runs: from 7 s (6 atoms, 8×8×8 k-mesh, light settings) to 27 s (12 atoms, 256 k-points, spin-polarised, light settings) on 4 vCPUs (AMD EPYC), summing to 77 s.", "r²SCAN single point, 4 runs (spin-polarised): from 10 s (6 atoms, 8×8×8 k-mesh, light settings) to 32 s (12 atoms, 256 k-points, light settings) on 16 vCPUs (AMD EPYC), summing to 80 s.", "r²SCAN relaxation, 5 runs (6 atoms, 432 k-points, spin-polarised): from 13 s (5 steps) to 20 s (7 steps) on 16 vCPUs (AMD EPYC), summing to 83 s.", "r²SCAN single point (12 atoms, 256 k-points, spin-polarised, light settings): 1.8 min on 16 vCPUs (AMD EPYC).", "r²SCAN single point (6 atoms, 108 k-points, spin-polarised): 33 s on 4 vCPUs (AMD EPYC).", "r²SCAN single point with band energies (6 atoms, 810 k-points, bands at 531 k-points, spin-polarised): 26 s on 16 vCPUs (AMD EPYC).", "Together these used 88 vCPU-minutes."]}}